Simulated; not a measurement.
{"formula": "FeRh2Pt", "space_group": "I-4m2", "property": "relaxed structure and formation energy", "method": {"name": "r²SCAN", "program": "dft", "known_error": "On magnetic metals in our tests, it missed measured formation enthalpies by 0.08 eV per atom and volumes by 2% on average. Its competing phases and elements may have used any of our builds. Put on one zero, their energies agreed within 0.13 meV per atom in nine of ten, but about one magnetic run in fifty ended in another state."}, "notes": ["A learned potential took the relaxation's first steps, and DFT finished it. No distortion of lower symmetry was looked for, except any that an order of spins or orbitals brings, so the crystal may be unstable against one.", "The values with spin–orbit coupling rest on a further run, with no atom moved and the spins started along c. All the others leave it out.", "The hull is built from a list of measured and predicted phases of these elements, in the same method. Most of those were relaxed by a learned potential and then loosely by DFT, which in a few left the potential's cell as it was.", "In our tests the cohesive energies of 22 transition metals missed by 0.4 eV per atom on average, and a compound carries its elements' errors in proportion.", "The states at the Fermi level are averaged over about 0.1 eV.", "A label such as Rh1 counts that element's sites, in the structure's order.", "The formation energy is relative to ferromagnetic bcc Fe, fcc Rh and fcc Pt.", "r²SCAN puts the magnetic metals Cr, Fe and Co too low in energy beside many of their compounds, so one that has been made can seem unstable, most of all where that element is among its competing phases. In our tests, the formation energies of CoSb, Co₂P, Zr₂Co, HfCo₂, FeGe, FeSi and Cr₃Si lay about 0.1 to 0.2 eV per atom above measured ones, but those of Pt's alloys with Cr or Fe (CrPt₃, FePt, FePt₃ and Fe₃Pt) lay about as far below.", "r²SCAN can give a metal moments that are too large, or that the real one lacks, and can choose the wrong order."], "caution": "Some of these results are doubtful; see the notes after them.", "structure": {"cell": {"a": 3.816, "c": 7.627}, "sites": [["Fe", "2a", 0, 0, 0], ["Rh", "2b", 0, 0, 0.5], ["Rh", "2c", 0, 0.5, 0.25], ["Pt", "2d", 0, 0.5, 0.75]], "relaxed_in": "r²SCAN", "before_relaxation": {"source": "a calculated one from the Alexandria database", "space_group": "I-4m2", "cell": {"a": 3.843, "c": 7.668}, "sites": [["Fe", "2a", 0, 0, 0], ["Rh", "2b", 0, 0, 0.5], ["Rh", "2c", 0, 0.5, 0.25], ["Pt", "2d", 0, 0.5, 0.75]]}}, "values": {"formation_energy_eV_per_atom": -0.17, "energy_above_hull_meV_per_atom": 40, "cohesive_energy_eV_per_atom": 5.48, "band_gap_eV": 0.0, "states_at_fermi_level_per_eV_per_atom": 0.94, "unenhanced_sommerfeld_coefficient_mJ_per_K2_per_mol_of_atoms": 2.21, "density_g_per_cm3": 13.66, "volume_Å3_per_atom": 13.88, "magnetic_order": "ferromagnetic", "kind_of_order_is_decided_in_this_method": true, "net_moment_μB_per_formula_unit": 4.27, "formation_energy_with_spin_orbit_eV_per_atom": -0.17, "band_gap_with_spin_orbit_eV": 0.0, "states_at_fermi_level_with_spin_orbit_per_eV_per_atom": 0.93, "dimensions_of_bonding": 3, "is_polar": false, "nearest_neighbours_Å": {"Fe–Pt": 2.7, "Fe–Rh": 2.7, "Rh–Rh": 2.7}, "neighbours": {"Fe": "8 Rh at 2.70 Å and 4 Pt at 2.70 Å [cuboctahedron]", "Rh1": "4 Rh at 2.70 Å, 4 Pt at 2.70 Å and 4 Fe at 2.70 Å [cuboctahedron]", "Rh2": "4 Fe at 2.70 Å, 4 Rh at 2.70 Å and 4 Pt at 2.70 Å [cuboctahedron]", "Pt": "4 Fe at 2.70 Å and 8 Rh at 2.70 Å [cuboctahedron]"}, "shortest_distances_of_other_pairs_Å": {"Fe–Fe": 3.82, "Pt–Pt": 3.82}, "lowest_mixture_of_other_formulas": [{"formula": "Fe2Rh3Pt3", "space_group": "Pmmm", "share_of_atoms": 0.667, "formation_energy_eV_per_atom": -0.242, "structure_is_from": "Alexandria"}, {"formula": "FeRh7", "space_group": "Fm-3m", "share_of_atoms": 0.222, "formation_energy_eV_per_atom": -0.065, "structure_is_from": "Alexandria"}, {"formula": "FeRh", "space_group": "Pm-3m", "share_of_atoms": 0.111, "formation_energy_eV_per_atom": -0.235, "structure_is_from": "the Materials Project"}], "energy_above_that_mixture_meV_per_atom": 32}, "notes_on_the_results": {"notes": ["The crystal lies 40 meV per atom above another structure of this formula, one from OQMD in space group P4/mmm. That structure has a formation energy of −0.210 eV per atom and 13.9 Å³ per atom, and is listed with 4 atoms in its primitive cell. On its own mesh of k-points, that structure's gap is zero in r²SCAN."]}, "run_times": {"relaxation_and_ground_state": ["The learned potential PET-OMat, first guess at the structure, which DFT may not use (4 atoms): 9 s on 4 vCPUs (AMD EPYC).", "r²SCAN single point, 11 runs: from 7 s (4 atoms, 147 k-points, spin-polarised) to 40 s (16 atoms, 200 k-points, spin-polarised, light settings) on 4 vCPUs (AMD EPYC), summing to 3.6 min.", "r²SCAN single point, 2 runs (16 atoms, spin-polarised): 26 s (256 k-points, light settings) and 50 s (972 k-points) on 16 vCPUs.", "r²SCAN relaxation (4 atoms, 800 k-points, spin-polarised, 4 steps): 23 s on 4 vCPUs (AMD EPYC).", "r²SCAN relaxation, 5 runs (spin-polarised): from 15 s (8 atoms, 384 k-points, 4 steps) to 81 s (16 atoms, 972 k-points, 5 steps) on 16 vCPUs, summing to 2.9 min.", "r²SCAN single point with band energies (4 atoms, 3,888 k-points, bands at 301 k-points, spin-polarised): 20 s on 16 vCPUs (AMD EPYC).", "r²SCAN single point with density of states (4 atoms, 15×15×15 k-mesh, spin-polarised): 18 s on 16 vCPUs (AMD EPYC).", "r²SCAN+SOC single point with density of states (4 atoms, 15×15×15 k-mesh): 45 s on 16 vCPUs (AMD EPYC).", "Together these used 1.8 vCPU-hours."]}}